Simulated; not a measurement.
{"title": "The resistivity that dilute Cl adds to Ta2Si", "method": "Plane-wave PAW DFT in our DFT code, at 570 eV with a Fermi–Dirac smearing of 0.1 eV. In a small cell of 96 sites, r²SCAN relaxed each defect from one or more shaken starts with no symmetry, and the lowest end was searched for lower electronic and magnetic states in each functional but LAK, which is run without spin, and only where r²SCAN finds no moment. A moment that gains under 0.01 eV is dropped. That form, and up to two within 0.2 eV of it, were then relaxed with their symmetry held in a large cell of 192 sites at the crystal's own lattice, which chose between them. The resistivity is that of a lone defect in the infinite metal, to all orders in the large cell's self-consistent potential (on 3×3×3 k-points), and is averaged over its equivalent sites and orientations. One at.% is one defect for each 100 of the crystal's atoms. PBEsol, RPBE and LAK take the same structure, scaled to their own volume of the crystal. It's the cold, dilute limit, with no phonons, clusters or Kondo effect, and with no spin–orbit coupling unless that is named.", "our tests": "In our r²SCAN tests on about ten symmetric defects in six good metals, a denser mesh or a smearing of 0.04 eV changed the resistivity by at most 2%, and a cell of half the size by at most 4% (or 5% for one very weak scatterer). On 28 impurities' places, about twice as many fresh starts of the same kinds found nothing lower by more than about 0.01 eV, but other kinds of start often did. The functionals' spread is no bound on the error. Every guest between the sites also had a separate search, which began with it in a host atom's place. That found a lower form for about one in twelve, all in compounds, and their records give that form or tell of it. About half of all the guests between the sites also had a wider search in VASP, which led to a form lower than ours for about 4% of them, so some of the rest probably have one too. Where H, B, C, N, O, F, P, S, Cl or Ar stands for a host atom, it was also searched from farther off that site. That found a lower form or pair at about one site in five, as their records say. Other guests had that search only in a few roomy hosts. About 600 of the searched sites also had a wider search in VASP, which led to a still lower form or pair at about 4% of them, so some of the rest probably have one too.", "lab check": "This method passed its lab check on elemental metals. The main method differed from the measured residual resistivities of 67 solutes and vacancies, in 12 elemental metals, by 30% on average, where our limit for passing is 35%. The 6 vacancies were off by a factor of 1.6 on average (5 too high), and the 12 solutes in cobalt by a factor of 1.6 on average (11 too low). The worst was a magnetic solute, too low by a factor of 4.9 in r²SCAN, but within a quarter in three other functionals. The main method differed from 6 less certain values, among them Ru's only two, by a factor of 2.3 on average. We found no measurement for Rh, Ir or a compound.", "host": {"formula": "Ta2Si", "structure": "CuAl2 type", "space group": "I4/mcm (140)", "a, b and c in r²SCAN, Å": [6.166, 6.166, 5.052]}, "defects": [{"defect": "Cl between the sites", "the added resistivity in the dilute limit, in µΩ·cm per at.%, as a mean over directions": {"r²SCAN": 50.7, "PBEsol": 54.7, "RPBE": 51.2, "LAK": 44.2}, "the methods' range, as % of their mean": 21, "that resistivity along each axis, in r²SCAN": {"a": 55.0, "c": 41.9}, "that resistivity from the small cell, in r²SCAN": {"relaxed": 49.3, "relaxed, with spin–orbit coupling": 76.6}, "the relaxed defect, in r²SCAN": {"nearest atoms' distances from it, Å (and those of their sites in the perfect crystal)": ["4 Ta at 2.23 (1.90)"], "largest move of a host atom, Å": 0.33, "swelling of the crystal at a fixed number of sites, Å³, from the stress": 21.3, "Bader charge, e": -1.04, "host atoms' median Bader charges, e": {"Ta": 0.68, "Si": -1.36}}, "search": {"starts": 4, "of which ended in this form": 3, "next lowest ends, in r²SCAN": [{"eV higher, in the small cell": 0.79, "nearest atoms": {"Ta": 5, "Si": 2}, "shortest distance, Å": 2.21}]}, "doubts": ["Some of these results are doubtful; see the notes after them."], "notes_on_the_results": {"doubts": ["Spin–orbit coupling, which these values lack, raises the small cell's by 55%."]}}, {"defect": "Cl bound to a vacancy on the Ta site", "the added resistivity in the dilute limit, in µΩ·cm per at.%, as a mean over directions": {"r²SCAN": 65.0, "PBEsol": 73.8, "RPBE": 66.4, "LAK": 59.4}, "the methods' range, as % of their mean": 22, "that resistivity along each axis, in r²SCAN": {"a": 75.4, "c": 44.2}, "that resistivity from the small cell, in r²SCAN": {"relaxed": 65.5, "with the host's atoms left on their sites": 60.8, "relaxed, with spin–orbit coupling": 98.8}, "the relaxed defect, in r²SCAN": {"nearest atoms' distances from it, Å (and those of their sites in the perfect crystal)": ["1 Ta at 2.40 (2.37)", "2 Ta at 2.41 (2.35)", "1 Ta at 2.65 (2.73)", "2 Si at 2.74 (2.62)"], "largest move of a host atom, Å": 0.14, "distance from the site's middle, Å": 1.04, "swelling of the crystal at a fixed number of sites, Å³, from the stress": 4.4, "Bader charge, e": -0.87, "host atoms' median Bader charges, e": {"Ta": 0.68, "Si": -1.36}}, "search": {"starts": 2, "of which ended in this form": 2}, "doubts": ["Some of these results are doubtful; see the notes after them."], "notes_on_the_results": {"doubts": ["Spin–orbit coupling, which these values lack, raises the small cell's by 51%."]}}, {"defect": "Cl on the Si site", "the added resistivity in the dilute limit, in µΩ·cm per at.%, as a mean over directions": {"r²SCAN": 16.6, "PBEsol": 20.6, "RPBE": 17.4, "LAK": 14.0}, "the methods' range, as % of their mean": 38, "that resistivity along each axis, in r²SCAN": {"a": 16.9, "c": 15.9}, "that resistivity from the small cell, in r²SCAN": {"relaxed": 17.3, "with the host's atoms left on their sites": 12.9, "relaxed, with spin–orbit coupling": 31.2}, "the relaxed defect, in r²SCAN": {"nearest atoms' distances from it, Å (and those of their sites in the perfect crystal)": ["8 Ta at 2.62 (2.63)", "2 Si at 2.69 (2.53)"], "largest move of a host atom, Å": 0.16, "swelling of the crystal at a fixed number of sites, Å³, from the stress": -0.3, "Bader charge, e": -1.21, "host atoms' median Bader charges, e": {"Ta": 0.68, "Si": -1.36}}, "search": {"starts": 2, "of which ended in this form": 2}, "doubts": ["Some of these results are doubtful; see the notes after them."], "notes_on_the_results": {"doubts": ["Spin–orbit coupling, which these values lack, raises the small cell's by 80%."]}}], "where it sits": {"about": "Each place's energy over the lowest one's, in eV, with any host atom that it replaces returned to the crystal. Vibrations are left out, and this doesn't say how much dissolves. The energies depend on the host's chemical potentials, and are given at the two outer bounds, where one of its own point defects costs nothing. A compound that forms a second phase first can stop an eV or more short of either. A functional is left out if those defects lack it, or if in it they would form by themselves. A place that is lowest at both bounds is lowest at any composition, and otherwise these don't settle it.", "at the bound that is rich in Ta": {"between the sites": {"r²SCAN": 3.79, "PBEsol": 3.67, "RPBE": 3.32}, "bound to a vacancy on the Ta site": {"r²SCAN": 3.21, "PBEsol": 3.09, "RPBE": 2.64}, "on the Si site": {"r²SCAN": 0.0, "PBEsol": 0.0, "RPBE": 0.0}}, "at the bound that is rich in Si": {"between the sites": {"r²SCAN": 2.7, "PBEsol": 2.52, "RPBE": 2.59}, "bound to a vacancy on the Ta site": {"r²SCAN": 0.0, "PBEsol": 0.0, "RPBE": 0.0}, "on the Si site": {"r²SCAN": 3.15, "PBEsol": 2.72, "RPBE": 3.08}}, "halfway between those": {"between the sites": {"r²SCAN": 1.68, "PBEsol": 1.74, "RPBE": 1.64}, "bound to a vacancy on the Ta site": {"r²SCAN": 0.03, "PBEsol": 0.19, "RPBE": 0.0}, "on the Si site": {"r²SCAN": 0.0, "PBEsol": 0.0, "RPBE": 0.22}}}, "series": ["The resistivity of Cl between the sites in conductors for wiring", "The resistivity of foreign atoms between the sites of Ta2Si", "The resistivity of Cl in place of an atom in conductors for wiring", "The resistivity of foreign atoms on the Ta site of Ta2Si", "The resistivity of foreign atoms on the Si site of Ta2Si"], "structures, in r²SCAN": {"crystal": {"primitive vectors, Å": [[-3.0832, 3.0832, 2.5259], [3.0832, -3.0832, 2.5259], [3.0832, 3.0832, -2.5259]], "atoms, Å": ["Ta 2.0756 1.0075 0", "Ta 2.0756 -1.0075 2.5259", "Ta 1.0075 2.0756 2.5259", "Ta 1.0075 4.0907 0", "Si 0 0 3.7888", "Si 0 0 1.2629"], "supercell, in primitive vectors": [[-2, -4, -2], [0, 2, -2], [2, 0, -2]]}, "Cl between the sites": {"place in the crystal, Å": [3.083, 0.0, 1.263], "nearest atoms, from there": ["Cl 0 0 0", "Ta 1.209 1.209 1.434", "Ta -1.209 1.209 -1.434", "Ta -1.209 -1.209 1.434", "Ta 1.209 -1.209 -1.434", "Si 3.127 0 0", "Si 0 3.127 0", "Si -3.127 0 0", "Si 0 -3.127 0", "Ta 2.133 -2.133 1.294", "Ta 2.133 2.133 -1.294", "Ta -2.133 2.133 1.294", "Ta -2.133 -2.133 -1.294", "Si -0.023 3.134 2.563", "Si 0.023 -3.134 2.563", "Si 3.134 -0.023 2.563", "Si 0.023 3.134 -2.563", "Si -3.134 0.023 2.563", "Si -3.134 -0.023 -2.563", "Si -0.023 -3.134 -2.563", "Si 3.134 0.023 -2.563", "Ta -1.019 1.019 3.804", "Ta 1.019 -1.019 3.804", "Ta -1.019 -1.019 -3.804", "Ta 1.019 1.019 -3.804"]}, "Cl bound to a vacancy on the Ta site": {"place in the crystal, Å": [2.076, 1.008, 0.0], "nearest atoms, from there": ["Cl 0.444 -0.444 0.831", "Si 1.017 2.021 -1.218", "Si -2.021 -1.017 -1.218", "Si 1.068 2.185 1.265", "Si -2.185 -1.068 1.265", "Ta -1.044 1.044 2.436", "Ta 2.026 -2.026 -0.039", "Ta -1.039 1.039 -2.473", "Ta -0.005 -2.024 -2.539", "Ta 2.024 0.005 -2.539", "Ta -1.06 3.098 0.009", "Ta -3.098 1.06 0.009", "Ta 2.072 0.058 2.541", "Ta -0.058 -2.072 2.541", "Ta 3.195 1.148 -0.019", "Ta -1.148 -3.195 -0.019", "Si 0.994 -4.09 -1.271", "Si 4.09 -0.994 -1.271", "Si 4.1 -0.985 1.252", "Si 0.985 -4.1 1.252", "Si -2.081 -1.009 -3.773", "Si 1.009 2.081 -3.773", "Si 1.013 2.097 3.779", "Si -2.097 -1.013 3.779", "Ta 2.026 4.187 -0.023", "Ta -4.187 -2.026 -0.023"]}, "Cl on the Si site": {"place in the crystal, Å": [0.0, 0.0, 3.789], "nearest atoms, from there": ["Cl 0 0 0", "Ta 2.035 1.011 1.298", "Ta -1.011 2.035 1.298", "Ta -1.011 -2.035 -1.298", "Ta -2.035 -1.011 1.298", "Ta -2.035 1.011 -1.298", "Ta 2.035 -1.011 -1.298", "Ta 1.011 2.035 -1.298", "Ta 1.011 -2.035 1.298", "Si 0 0 2.686", "Si 0 0 -2.686", "Si -3.065 3.065 0", "Si 3.065 3.065 0", "Si 3.065 -3.065 0", "Si -3.065 -3.065 0", "Ta 0.988 4.073 1.268", "Ta -0.988 4.073 -1.268", "Ta 4.073 -0.988 1.268", "Ta 4.073 0.988 -1.268", "Ta -4.073 -0.988 -1.268", "Ta -0.988 -4.073 1.268", "Ta 0.988 -4.073 -1.268", "Ta -4.073 0.988 1.268"]}}, "run_times": ["r²SCAN relaxation of the perfect crystal in our DFT code (6 atoms): 27 s on 8 vCPUs (AMD EPYC).", "r²SCAN relaxations from several starts, without symmetry, in our DFT code, 3 runs (96 to 97 atoms): 2,147 to 7,892 s each on 16 vCPUs (AMD EPYC, AMD EPYC 9755, Intel Xeon 6975P-C).", "r²SCAN search for lower electronic states in our DFT code, in which at least one calculation stopped for want of memory: 1,484 s on 16 vCPUs (AMD EPYC 9R45).", "r²SCAN search for lower electronic states in our DFT code (97 atoms): 55 s on one H100.", "PBEsol stresses of the perfect crystal, for its volume, in our DFT code (6 atoms): 37 s on 8 vCPUs (AMD EPYC).", "PBEsol search for lower electronic states in our DFT code, in which at least one calculation stopped for want of memory: 716 s on 16 vCPUs (AMD EPYC 9R45).", "PBEsol search for lower electronic states in our DFT code (97 atoms): 26 s on one H100.", "RPBE stresses of the perfect crystal, for its volume, in our DFT code (6 atoms): 36 s on 8 vCPUs (AMD EPYC).", "RPBE search for lower electronic states in our DFT code, 3 runs (96 to 97 atoms): 1,281 to 2,535 s each on 16 vCPUs (AMD EPYC 9755, Intel Xeon).", "r²SCAN relaxation in our DFT code (193 atoms): 1,075 s on 16 vCPUs (Intel Xeon 6975P-C).", "r²SCAN residual resistivity in our DFT code, 7 runs (96 to 193 atoms): 183 to 1,218 s each on 16 vCPUs (AMD EPYC, Intel Xeon, Intel Xeon 6975P-C).", "PBEsol residual resistivity in our DFT code, 2 runs (192 to 193 atoms): 687 to 1,067 s each on 16 vCPUs (AMD EPYC, Intel Xeon 6975P-C).", "RPBE residual resistivity in our DFT code, 2 runs (192 to 193 atoms): 1,087 to 1,104 s each on 16 vCPUs (AMD EPYC 9755, Intel Xeon).", "LAK stresses of the perfect crystal, for its volume, in our DFT code (6 atoms): 70 s on 8 vCPUs (AMD EPYC).", "LAK residual resistivity in our DFT code, in which at least one calculation stopped for want of memory, 2 runs: 265 to 392 s each on 16 vCPUs (AMD EPYC 9755, AMD EPYC 9R45).", "LAK residual resistivity in our DFT code, 2 runs (192 to 193 atoms): 32 to 44 s each on one H100.", "r²SCAN+SOC residual resistivity in our DFT code, in which at least one calculation stopped for want of memory, 3 runs: 5 to 281 s each on 16 vCPUs (AMD EPYC 9755, Intel Xeon).", "r²SCAN+SOC residual resistivity in our DFT code, 3 runs (96 to 97 atoms): 59 to 89 s each on one H100.", "r²SCAN single point on the perfect supercell in our DFT code, 2 runs (96 to 192 atoms): 56 to 127 s each on 16 vCPUs (AMD EPYC).", "PBEsol single point on the perfect supercell in our DFT code (192 atoms): 105 s on 16 vCPUs (AMD EPYC).", "RPBE single point on the perfect supercell in our DFT code (192 atoms): 107 s on 16 vCPUs (AMD EPYC).", "r²SCAN stresses of the perfect crystal, for its volume, in our DFT code (6 atoms): 57 s on 8 vCPUs (AMD EPYC).", "r²SCAN search for lower electronic states in our DFT code, 2 runs (96 atoms): 2,040 to 3,096 s each on 16 vCPUs (AMD EPYC, Intel Xeon 6975P-C).", "PBEsol search for lower electronic states in our DFT code, 2 runs (96 atoms): 1,905 to 3,087 s each on 16 vCPUs (AMD EPYC 9755, Intel Xeon Platinum 8259CL).", "r²SCAN relaxation in our DFT code, in which at least one calculation stopped for want of memory, 2 runs: 513 to 522 s each on 16 vCPUs (AMD EPYC, Intel Xeon 6975P-C).", "r²SCAN relaxation in our DFT code, 2 runs (192 atoms): 23 to 42 s each on one H100.", "r²SCAN residual resistivity in our DFT code, in which at least one calculation stopped for want of memory: 152 s on 16 vCPUs (Intel Xeon 6975P-C).", "r²SCAN residual resistivity in our DFT code (192 atoms): 55 s on one H100.", "PBEsol residual resistivity in our DFT code, in which at least one calculation stopped for want of memory: 157 s on 16 vCPUs (Intel Xeon 6975P-C).", "PBEsol residual resistivity in our DFT code (192 atoms): 48 s on one H100.", "RPBE residual resistivity in our DFT code, in which at least one calculation stopped for want of memory: 147 s on 16 vCPUs (Intel Xeon 6975P-C).", "RPBE residual resistivity in our DFT code (192 atoms): 32 s on one H100.", "LAK residual resistivity in our DFT code (192 atoms): 1,762 s on 16 vCPUs (Intel Xeon)."]}